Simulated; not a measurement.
{"formula": "Ba2Mg4ZnGa3", "space_group": "P-4m2", "property": "optical response and colour of a metal", "method": {"name": "r²SCAN", "program": "dft", "known_error": "In our tests on 21 metals, its reflectance near 633 nm missed the measured one by 4 percentage points in the median, but by 19 to 28 in copper, TiN and AuAl₂, and in an earlier test by 38 in VN."}, "notes": ["The spectrum is that of independent particles, without local fields or spin–orbit coupling. The free electrons' damping isn't calculated, but taken as 0.1 eV. The transitions between bands are smeared by 0.1 eV, and their lifetimes, which would smooth peaks and dips, are left out.", "A reflectance is a flat surface's at normal incidence, and the colour is that of its mirror reflection in daylight. They and ε are means over polarisations. The film is free-standing and has that mean ε, and the sunlight is AM1.5G. The sphere is far smaller than the wavelength, and a value for a range is a mean over photon energy. The dip is the lowest clear local minimum from 390 to 750 nm, and its place is only rough.", "The lowest plasmon is taken as the first energy at which ε₁ rises through zero with an ε₂ under 2, or under 5 if that zero is sharp. The strongest peak of energy loss can lie far higher. Over 8 eV ε₁ often grazes zero, so the plasmon can be many eV wide, and another zero could have counted. Its energy hasn't been tested against measurement."], "structure": {"cell": {"a": 4.809, "c": 11.322}, "sites": [["Ba", "2g", 0, 0.5, 0.2542], ["Mg", "1a", 0, 0, 0], ["Mg", "1b", 0.5, 0.5, 0], ["Mg", "2g", 0, 0.5, 0.6211], ["Zn", "1c", 0.5, 0.5, 0.5], ["Ga", "1d", 0, 0, 0.5], ["Ga", "2g", 0, 0.5, 0.8667]], "relaxed_in": "r²SCAN", "starting_structure": "a calculated one from the Alexandria database"}, "values": {"unscreened_plasma_energy_of_free_electrons_eV": 4.02, "least_unscreened_plasma_energy_over_polarisations_eV": 3.48, "polarisation_of_plasmon_and_onset": "across c", "lowest_plasmon_eV": 10.67, "interband_onset_eV": null, "reflectance_percent": {"450 nm": 51, "550 nm": 47, "633 nm": 48, "650 nm": 51}, "permittivity_at_633_nm": {"ε1": -2.5, "ε2": 10}, "dip_in_reflectance": {"wavelength_nm": 510, "reflectance_percent": 43}, "interband_ε2": {"0.5 eV": 62, "0.75 eV": 39, "1 eV": 33, "1.25 eV": 20, "1.5 eV": 13, "2 eV": 10, "3 eV": 13, "5 eV": 3.6}, "plasmonic_quality_−ε1/ε2_at_633_nm": 0.24, "colour_CIELAB": {"L*": 74, "a*": 4, "b*": -4, "C*": 6}, "sunlight_absorbed_by_an_opaque_piece_percent": 38, "daylight_through_a_10_nm_film_percent": 37, "width_of_hyperbolic_range_eV": 0.0, "absorption_of_a_small_sphere_in_water_um2_per_um3": {"400 to 700 nm": 21, "700 to 1350 nm": 7.0}, "mean_interband_ε2_from_800_to_2500_nm": 31}, "ground_state": {"method": "r²SCAN", "program": "dft", "energy_above_hull_meV_per_atom": 74, "magnetic_order": "none"}, "notes_on_the_results": {"notes": ["The free electrons' plasma energy is 4.02 eV (4.3 across c and 3.5 along c). The plasmon is given for light polarised across c, where the crystal conducts best. That polarisation's ε₁ first rises through zero at 2.47 eV, but with an ε₂ of 12 that is too damped to count as a plasmon. The lowest zero that is sharp, or has little loss, is the plasmon at 10.67 eV.", "Up to 8 eV, the mean ε₂ of the transitions between bands has a local peak of 14 at 2.7 eV. For light polarised across c, the ε₂ of the transitions between bands is already over 1 at 0.3 eV, the lowest energy that is looked at, so no onset is given. A clear window, in which it stays under 1 just above the plasmon, is looked for only where the plasmon lies under 5 eV.", "At 633 nm, depending on the polarisation, it reflects 50% across c and 46% along c, a contrast of 4 points.", "Between 0.5 and 5 eV, a small sphere of it in water absorbs with its most prominent peak at 1.96 eV, where its cross-section for each volume is 22 μm² per μm³ and ε is −2.6 + 6.5i for the polarisation that absorbs most. By 5 eV that cross-section has risen further, to 148. The sphere's plasmon needs ε₁ near −3.5 and a small ε₂.", "From 2.06 eV to 2.47 eV, ε₁ is negative for one polarisation and positive for another, and that is the widest of several such stretches. But to count as hyperbolic it has to be larger in size than ε₂ in both, and no such range is 0.05 eV wide. Within that stretch it comes nearest at 2.32 eV, where ε is −2.2 + 11i across c and 1.7 + 9.3i along c."]}, "run_times": {"this_property": ["r²SCAN single point with independent-particle optics (10 atoms, 256 k-points, 128-point k-mesh for the optics, 141 bands, k·p interpolation between the k-points): 1.8 min on 4 vCPUs (AMD EPYC)."]}}